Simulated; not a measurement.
{"formula": "Ca2MnFeO5", "space_group": "Pnma", "property": "band gap and magnetic moments under pressure", "method": {"name": "r²SCAN+U (U = 1.7 eV on Mn and 2.5 eV on Fe), from cells of slightly less and more volume with the shape and atoms relaxed, at 0 K", "program": "dft", "known_error": "In our tests of r²SCAN on nine mostly stiff crystals without moments, the gap's dE/d ln V was on average 1.0 eV from the measured one and its dE/dP 7 meV per GPa, though a soft crystal's error per GPa can be many times that, and those tests say nothing of a magnet's slopes."}, "notes": ["The remaining notes are on the crystal's structure and ground state.", "In our tests on oxides, the gap in r²SCAN with a U missed measured ones by 0.5 eV on average, and was about as often too wide as too narrow.", "r²SCAN+U can choose the wrong magnetic order, or give one to a crystal that really has none."], "caution": "Some of these results are doubtful; see the notes after them.", "structure": {"cell": {"a": 5.283, "b": 15.433, "c": 5.426}, "sites": [["Ca", "8d", 0.0228, 0.1109, 0.4804], ["Mn", "4a", 0, 0, 0], ["Fe", "4c", 0.0534, 0.25, 0.9404], ["O", "4c", 0.4121, 0.25, 0.8854], ["O", "8d", 0.0288, 0.6425, 0.9319], ["O", "8d", 0.226, 0.5142, 0.2749]], "relaxed_in": "r²SCAN+U (U = 1.7 eV on Mn and 2.5 eV on Fe)", "starting_structure": "a calculated one from the Materials Project"}, "values": {"gap_slope_with_pressure_meV_per_GPa": 0.8, "gap_slope_with_log_volume_eV": -0.1, "least_direct_gap_slope_with_log_volume_eV": null, "log_moment_slope_with_log_volume": 0.2, "hydrostatic_bulk_modulus_GPa": 134}, "ground_state": {"method": "r²SCAN+U", "program": "dft", "energy_above_hull_meV_per_atom": 6, "band_gap_eV": 1.36, "magnetic_order": "antiferromagnetic"}, "notes_on_the_results": {"notes": ["With 2% less and more volume (steps of 0.02 in ln V), and the shape and atoms relaxed, in the same magnetic order, the pressure changes by +2.80 and −2.56 GPa, which is a bulk modulus of 134 GPa. Each 1% of volume changes a by 0.36%, b by 0.32% and c by 0.32%.", "The r²SCAN+U gap changes by 0 meV when squeezed and by −4 meV when stretched, so dE/d ln V is −0.10 eV and dE/dP is 0.8 meV per GPa. The two sides differ, so that slope is rough.", "The least direct gap changes by +17 meV when squeezed and by −25 meV when stretched. Those make no single slope. The squeezed side alone gives a dE/d ln V of −0.83 eV and the stretched side −1.26, and neither counts as a result.", "The integral of the spin density's size, which is 0.94 μB per atom, changes by −0.41% when squeezed and by +0.41% when stretched, so d ln m/d ln V is 0.20.", "A slope of under 1 eV in the volume is within the method's error, so even its sign is unsure."]}, "run_times": {"this_property": ["r²SCAN+U relaxation in a fixed cell, 8 runs (36 atoms, 100 k-points, spin-polarised): from 67 s (2 steps) to 2.4 min (5 steps) on 16 vCPUs (AMD EPYC), summing to 14 min.", "r²SCAN+U single point with band energies, 3 runs (36 atoms, 100 k-points, bands at 68 k-points, spin-polarised): 73 to 88 s each on 16 vCPUs (AMD EPYC), summing to 4.1 min.", "Together these used 4.9 vCPU-hours."]}}